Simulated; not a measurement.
{"formula": "BaInGeF", "space_group": "P4/nmm", "property": "electric field gradients and quadrupole couplings", "method": {"name": "r²SCAN+rVV10", "program": "dft", "known_error": "In our tests on 74 crystals, 83 quadrupole couplings of various elements lay typically 10% from the measured ones, and within 25% four times in five, though small ones can be far off."}, "notes": ["The gradients are for atoms at rest. Vzz is the tensor's principal value of largest size. A coupling is the size of eQVzz/h, for the isotope's tabulated quadrupole moment Q (Stone, IAEA, INDC(NDS)-0833, 2021).", "Spin–orbit coupling is left out, which can move the gradients at and beside In. In our tests it moved some heavy elements' by next to nothing, and Bi's in Bi₂Se₃ by over half."], "caution": "Some of these results are doubtful; see the notes after them.", "structure": {"origin_choice": 2, "cell": {"a": 4.452, "c": 9.552}, "sites": [["Ba", "2c", 0.25, 0.25, 0.3503], ["In", "2a", 0.75, 0.25, 0], ["Ge", "2c", 0.25, 0.25, 0.8178], ["F", "2b", 0.75, 0.25, 0.5]], "relaxed_in": "r²SCAN+rVV10", "starting_structure": "a calculated one, made by putting other elements into a structure from the Materials Project or the Crystallography Open Database and relaxing it with the learned potential PET-OMat"}, "values": {"sites": {"Ba": {"Vzz_1e21_V_per_m2": 4.64, "asymmetry": 0.0, "isotope": "137Ba", "quadrupole_coupling_size_MHz": 26.5, "highest_NQR_line_MHz": 13.2}, "In": {"Vzz_1e21_V_per_m2": -5.4, "asymmetry": 0.0, "Vzz_axis": "along c", "isotope": "115In", "quadrupole_coupling_size_MHz": 101, "highest_NQR_line_MHz": 16.8}, "Ge": {"Vzz_1e21_V_per_m2": null}, "F": {"Vzz_1e21_V_per_m2": -0.19, "asymmetry": 0.0}}}, "ground_state": {"method": "r²SCAN+rVV10", "program": "dft", "energy_above_hull_meV_per_atom": 0, "magnetic_order": "none"}, "notes_on_the_results": {"notes": ["In 10²¹ V/m², Vzz comes out as −1.34 (asymmetry 0.00) at Ge. That isn't given as a value, since it changes much with the k-points.", "By Löwdin's projections, In's p orbital along the axis of Vzz holds 0.68 electrons, and the two across it 0.60 each on average. These counts move charge from anions to cations, so they compare only between sites with like neighbours, and to about 0.03 electron. In our tests an imbalance of under 0.2 electron followed the gradient poorly.", "At Ba and F, a coarser mesh of k-points may change the gradient by up to a quarter, or by 0.04 × 10²¹ V/m² where it is small.", "The remaining notes are on the crystal's structure and ground state.", "The ground state's bands, in r²SCAN+rVV10, touch or overlap only slightly, and that functional can close a real gap."]}, "run_times": {"this_property": ["r²SCAN+rVV10 single point with electric field gradients, 2 runs (8 atoms): 9 s (968 k-points) and 15 s (1,944 k-points) on 16 vCPUs (AMD EPYC).", "r²SCAN+rVV10 single point (8 atoms, 486 k-points): 22 s on 4 vCPUs (AMD EPYC).", "Together these used 7.9 vCPU-minutes."]}}